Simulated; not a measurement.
{"formula": "GdIrH3", "space_group": "Cmcm", "property": "band gap", "method": {"name": "HSE06, without phonons or spin–orbit coupling", "program": "dft", "known_error": "In our tests HSE06 closed several narrow gaps, of up to 0.3 eV, and an optical one of 0.75 eV. A zero can also be false where the real crystal has a lower symmetry."}, "notes": ["The run keeps the crystal's symmetry, so it could miss a gap that needs orbitals or charges to order.", "The remaining notes are on the crystal's structure and ground state.", "r²SCAN can choose the wrong magnetic order in a metal."], "caution": "The crystal's structure or ground state is in some doubt; see the notes after the results.", "values": {"band_gap_eV": 0.0}, "structure": {"cell": {"a": 3.872, "b": 11.449, "c": 4.69}, "sites": [["Gd", "4c", 0, 0.1258, 0.25], ["Ir", "4c", 0, 0.4178, 0.25], ["H", "4c", 0, 0.9166, 0.25], ["H", "8f", 0, 0.3142, 0.4985]], "relaxed_in": "r²SCAN", "starting_structure": "a calculated one from the Open Quantum Materials Database"}, "ground_state": {"method": "r²SCAN", "program": "dft", "energy_above_hull_meV_per_atom": 0, "band_gap_eV": 0.0, "band_gap_with_spin_orbit_eV": 0.0, "magnetic_order": "ferromagnetic", "kind_of_order_is_decided_in_this_method": false}, "notes_on_the_results": {"notes": ["Neither spin has a gap at the Fermi level in HSE06.", "The remaining notes are on the crystal's structure and ground state.", "The magnetic order is undecided, since the lowest states are too close to rank with confidence."]}, "run_times": {"this_property": ["HSE06 single point with band energies, 2 runs (10 atoms, 144 k-points, bands at 10 k-points, spin-polarised): 61 s each on 16 vCPUs (Intel Xeon).", "PBEsol+U single point, 2 runs (10 atoms, 36 k-points, spin-polarised): 5 to 6 s each on 4 vCPUs (Intel Xeon).", "PBEsol+U search for the lowest filling of the orbitals (10 atoms, 36 k-points, spin-polarised, light settings): 6 s on 4 vCPUs (Intel Xeon).", "Together these used 34 vCPU-minutes."]}}